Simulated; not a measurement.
{"formula": "GdBiO3", "space_group": "Cm", "property": "orbital make-up of the electronic states", "method": {"name": "r²SCAN, with Löwdin's projections of the states", "program": "our DFT code", "known_error": "In our tests on 61 crystals, our DFT code and VASP agreed within 0.05 eV on a centre and 1 point on a share nine times in ten, but another choice of orbitals often changes a share by 10 to 60% of itself, and typically moves a centre by 0.1 eV, or by 0.3 for an early metal's d and 0.7 for a metal's p."}, "notes": ["Our DFT code projects the states on free atoms' orbitals, made orthogonal by Löwdin's method, and our own script averages over energy, so counts and shares are approximate.", "A shell's centre is the mean energy of the middle 80% of its filled states, over all its element's atoms, and its marks are the means around their 10% and 90% points. Its count includes its share of the bonds, so a formally empty shell has one too.", "What a shell has below the lowest energy that is counted, as in the 2s bands of N, O and F, is left out, so its count can be short.", "r²SCAN puts Gd's filled 4f states about 3 eV too high, and its empty ones too low.", "Energies are from the valence-band top, and states are counted down to −12 eV, or −17 for Bi 6s. A shell may have gaps between its marks, so its centre is a mean and needn't be a level. Weight in a distant band can pull a mark far out, and the centre too.", "The shares of the highest filled and the lowest empty state are means over any states that are degenerate with them. Those within 0.3 eV can differ, since a flatter band nearby can outweigh that state.", "The rest of the states lies in shells that aren't named, such as most elements' outer s, or in no orbital, as between the atoms. Most metals' empty p shells aren't projected on, so their neighbours' counts and shares take in part of that weight.", "The d shell of Gd is wide enough to take in part of the neighbours' states, so its weight in the filled states can be too high.", "These states are calculated without spin–orbit coupling, which would split Bi 6p and Gd 4f.", "The remaining notes are on the crystal's structure and ground state.", "With spin–orbit coupling a gap in r²SCAN is usually too narrow, so it needn't be nearer the real one than the gap without.", "r²SCAN can choose the wrong magnetic order, or give one to a crystal that really has none."], "values": {"filled_shells": {"Gd 5d": {"electrons_per_atom": 1.2, "centre_eV": -2.32, "lower_mark_eV": -4.6, "upper_mark_eV": -0.8}, "Gd 4f": {"electrons_per_atom": 7.1, "centre_eV": -2.02, "lower_mark_eV": -2.4, "upper_mark_eV": -1.3}, "Bi 6s": {"electrons_per_atom": 1.7, "centre_eV": -7.9, "lower_mark_eV": -9.9, "upper_mark_eV": -1.2}, "Bi 6p": {"electrons_per_atom": 1.5, "centre_eV": -2.72, "lower_mark_eV": -3.8, "upper_mark_eV": -0.8}, "O 2p": {"electrons_per_atom": 4.9, "centre_eV": -1.66, "lower_mark_eV": -3.5, "upper_mark_eV": -0.4}}, "shares_within_0.3_eV_of_the_valence_band_top_percent": {"O 2p": 79, "Bi 6s": 7, "Gd 4f": 5, "Bi 6p": 5, "Gd 5d": 2, "the rest": 3}, "shares_within_0.3_eV_of_the_conduction_band_bottom_percent": {"Bi 6p": 48, "O 2p": 16, "Gd 5d": 12, "Gd 4f": 2, "Bi 6s": 1, "the rest": 21}, "shares_of_the_highest_filled_state_percent": {"O 2p": 78, "Bi 6s": 10, "Bi 6p": 5, "Gd 4f": 4, "Gd 5d": 1, "the rest": 3}, "shares_of_the_lowest_empty_state_percent": {"Bi 6p": 47, "O 2p": 16, "Gd 5d": 12, "Gd 4f": 1, "Bi 6s": 1, "the rest": 24}}, "structure": {"cell": {"a": 8.934, "b": 8.694, "c": 4.452, "beta": 89.48}, "sites": [["Gd", "4b", 0, 0.2441, 0], ["Bi", "2a", 0.1872, 0, 0.5162], ["Bi", "2a", 0.7133, 0, 0.64], ["O", "2a", 0.1074, 0, 0.9812], ["O", "2a", 0.4974, 0, 0.856], ["O", "4b", 0.0345, 0.1859, 0.4924], ["O", "4b", 0.2593, 0.3202, 0.9395]], "relaxed_in": "r²SCAN", "starting_structure": "a calculated one from the Alexandria database"}, "ground_state": {"method": "r²SCAN", "program": "our DFT code", "energy_above_hull_meV_per_atom": 72, "magnetic_order": "antiferromagnetic"}, "notes_on_the_results": {"notes": ["The remaining notes are on the crystal's structure and ground state.", "Without spin–orbit coupling, a wide gap in r²SCAN of an oxide of Bi is typically within about 10% of the measured edge of absorption."]}, "run_times": {"this_property": ["Our DFT code, r²SCAN single point with density of states (20 atoms, 48 k-points, 567-point k-mesh for the density of states, spin-polarised): 97 s on 16 vCPUs (AMD EPYC)."]}}